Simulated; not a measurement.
{"formula": "Ba2ZnBiSb", "space_group": "Cmc2_1", "property": "refractive index and optical absorption", "method": {"name": "r²SCAN+rVV10 by independent particles, moved to HSE06's gap, without excitons, local fields, phonons or spin–orbit coupling", "program": "dft", "known_error": "In our test on PbTe, whose gap spin–orbit coupling nearly closes, this method falsely made it a solar cell of 28% efficiency."}, "notes": ["If p, d or f levels of Bi and Sb form a band edge, spin–orbit coupling mixes them, which can brighten a weak or forbidden transition, though not one that parity forbids, and can shrink the spread between polarisations.", "The onsets share the error of HSE06's gap. In our tests on 56 compounds of Tl, Pb or Bi, HSE06 without spin–orbit coupling missed the measured gap by 0.5 eV on average, and was usually too wide.", "The remaining notes are on the crystal's structure and ground state.", "The ground state's two gaps alone don't show whether spin–orbit coupling has inverted the bands.", "Without spin–orbit coupling, the gap in r²SCAN+rVV10 of a compound of Pb, Bi or Po can be far wider than the real one, as it is in PbTe and Bi₂Te₃.", "With spin–orbit coupling a gap in r²SCAN+rVV10 is usually too narrow, unless the bands are inverted, so it needn't be nearer the real one than the gap without."], "caution": "Some of these results are doubtful; see the notes after them.", "values": {"refractive_index_at_long_wavelengths": 3.49, "electronic_permittivity": 12.2, "refractive_index_at_589_nm": 4.28, "refractive_index_at_589_nm_by_polarisation": {"along a": 4.35, "along b": 4.11, "along c": 4.38}, "birefringence_at_long_wavelengths": 0.041, "birefringence_at_589_nm": 0.267, "abbe_number": null, "onset_of_direct_absorption_at_1_per_μm_eV": 0.76, "onset_above_band_gap_eV": 0.2, "onset_of_direct_absorption_at_10_per_μm_eV": 1.74, "direct_absorption_at_589_nm_per_μm": 22, "efficiency_of_an_ideal_solar_cell_0.5_μm_thick_by_direct_absorption_percent": 15.7}, "structure": {"cell": {"a": 4.851, "b": 18.226, "c": 8.313}, "sites": [["Ba", "4a", 0, 0.0302, 0], ["Ba", "4a", 0, 0.2066, 0.307], ["Zn", "4a", 0, 0.4148, 0.1421], ["Bi", "4a", 0, 0.1629, 0.7134], ["Sb", "4a", 0, 0.4379, 0.7938]], "relaxed_in": "r²SCAN+rVV10", "starting_structure": "a calculated one from the Open Quantum Materials Database"}, "ground_state": {"method": "r²SCAN+rVV10", "program": "dft", "energy_above_hull_meV_per_atom": 60, "magnetic_order": "none"}, "notes_on_the_results": {"notes": ["Spin–orbit coupling takes much of HSE06's gap, so this spectrum, which lacks it, may be far from the real one.", "Every transition is moved up by 0.20 eV, which makes the least direct gap 0.56 eV, as in HSE06. That is also its band gap.", "The transition across r²SCAN+rVV10's least direct gap, at Γ, is weak: its Kane energy 2|p|²/m is 0.61 eV, as a mean over polarisations (1.8 along a, 0.00 along b and 0.00 along c). The first transition at that point whose mean Kane energy is 1 eV or more lies 0.15 eV higher.", "Some polarisation reaches 1 per μm at 0.73 eV, and at 1.12 eV all of them do, a spread of 0.39 eV. By axis, it is first reached at 1.12 eV along a, 0.73 eV along b and 0.80 eV along c.", "Up to 8 eV, the mean ε₂, smoothed, has peaks of 16 at 2.4 eV and 16 at 3.1 eV.", "Light of 589 nm lies above the direct gap, so the index there is the real part of a complex one, which we haven't tested and which can change fast with the wavelength. The mean index doesn't rise from 656 nm to 486, where it is 4.25 and 3.67, so it has no Abbe number.", "Sunlight (AM1.5G) offers 64.1 mA/cm² above the band gap of 0.56 eV, of which a film 500 nm thick on a mirror, with no reflection at its front, absorbs 57.6. With only the radiative loss of a perfect absorber with that gap, a film's efficiency would be 15.7%.", "Spin–orbit coupling, which is left out, narrows the least direct gap by 0.33 eV, and may move the onsets by as much. A solar cell's efficiency could be far from this one.", "Spin–orbit coupling may invert these bands, which would make this spectrum's edge false."]}, "run_times": {"this_property": ["HSE06 single point with band energies (10 atoms, 48 k-points, bands at 2 k-points): 80 s on 16 vCPUs (AMD EPYC).", "r²SCAN+rVV10 single point with independent-particle optics, 2 runs (10 atoms, 120 k-points): 93 s (1 k-point for the optics, 35 empty bands) and 16 min (83 empty bands) on 4 vCPUs (AMD EPYC).", "Together these used 93 vCPU-minutes."]}}